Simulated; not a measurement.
{"formula": "Zr5SiSb3", "space_group": "P6_3/mcm", "property": "dilute substitutional solute", "of": {"solute": "P"}, "method": {"name": "r²SCAN supercell, relaxed in a fixed cell and corrected for its strain", "program": "dft", "known_error": "In pure non-magnetic metals, plain r²SCAN missed 22 measured heats of solution by 0.13 eV on average and up to 0.5, 32 changes of volume by 0.6 Å³ and up to 3.8, with transition metals' the worst, and 18 bindings with a vacancy by 0.07 eV and up to 0.2, and all three heats at saturation were 0.3 to 0.7 eV too high; no compound was checked."}, "notes": ["One atom of P took the place of one of Si or Sb or Zr in a supercell of 54 atoms that repeats every 10.4 Å, and the atoms were relaxed in the fixed cell. Each of four unlike sites was calculated.", "An element's sites are numbered in the order in which the structure lists them.", "The values leave out spin–orbit coupling."], "caution": "Some of these results are doubtful; see the notes after them.", "values": {"replaces": "Si", "heat_of_solution_from_its_element_eV": -2.58, "chemical_potential_of_the_replaced_atom_for_that_heat_from_its_element_eV": -1.56, "heat_of_solution_at_saturation_eV": 0.21, "change_of_volume_Å3_per_solute_atom": -0.8}, "structure": {"cell": {"a": 8.642, "c": 5.837}, "sites": [["Zr", "4d", "1/3", "2/3", 0], ["Zr", "6g", 0.26, 0, 0.25], ["Si", "2b", 0, 0, 0], ["Sb", "6g", 0.6047, 0, 0.25]], "relaxed_in": "r²SCAN", "starting_structure": "a calculated one from the Materials Project"}, "ground_state": {"method": "r²SCAN", "program": "dft", "energy_above_hull_meV_per_atom": 0, "magnetic_order": "none"}, "notes_on_the_results": {"notes": ["Its heat of solution on Si is −2.58 eV, counted from black P (space group Cmce; measured enthalpies usually start from red P or else from white P, which lies higher), so dissolving it gives off heat. That is for the growth of the host that favours the solute most, with a chemical potential, counted from the element at 0 K, of −1.56 eV for Si, in equilibrium with solid Zr₁₀Sb₇ from our own calculations and solid Zr₅SiSb₂ (structure by analogy). The heat would be −1.44 eV on Sb, 0.92 eV on Zr1 and 1.75 eV on Zr2, in the growth that favours each. So those differences needn't be site preferences. The P prefers the site of Si to that of Sb by 1.13 eV where the host is grown poorest in Si or Sb, and the site of Si to that of Sb by 1.05 eV where it is poorest in Zr. At saturation the heat on Si is 0.21 eV, with chemical potentials, counted from the elements at 0 K, of −2.79 eV for P and −1.56 eV for Si, in equilibrium with solid Zr₁₀Sb₇ from our own calculations, solid Zr₂SbP from the Materials Project and solid Zr₅SiSb₂ (structure by analogy). That heat depends on how stable solid Zr₁₀Sb₇ and solid Zr₅SiSb₂ really are, for which only a predicted structure was used. The higher the heat at saturation, the less dissolves.", "With the P on Si, relaxing moves the nearest atoms: 6 Zr by 0.04 Å inwards; 2 Si by 0.15 Å outwards. The P stays on the site, and as nearest neighbours has 6 Zr at 2.64 Å and 2 Si at 3.06 Å. By the cell's stress and the host's bulk modulus, each atom of P would shrink the crystal by 0.8 Å³, or 4% of a mean atom's volume. This state has no moments, and no run started with one on the solute.", "On Sb the P would change the volume by −9.8 Å³, and has 9 Zr at 2.82 to 3.12 Å and 2 Sb at 3.44 Å. On Zr1 it would change the volume by +2.7 Å³, ends 0.95 Å off the site, and has 4 Sb at 2.70 to 3.13 Å and 4 Zr at 2.71 to 2.74 Å. On Zr2 it would change the volume by +4.1 Å³, ends 1.14 Å off the site, and has 1 Si at 2.26 Å and 1 Sb at 2.52 Å.", "No site between the atoms was calculated. Each cell was relaxed again after the P had been pushed 0.3 Å off its place, so that no symmetry could hold it. That lowered the cell's energy by 0.55 eV for the lone P on Zr1, and the results above are for that form. A lower form may still have been missed. Zero-point motion and the entropy of vibrations are left out."]}, "run_times": {"this_property": ["Choice of a supercell: 2 s on 16 vCPUs (AMD EPYC).", "r²SCAN single point, 13 runs: from 17 s (18 atoms, 384 k-points) to 3.4 min (54 atoms, 128 k-points) on 16 vCPUs (AMD EPYC), summing to 16 min.", "r²SCAN relaxation in a fixed cell, 13 runs (54 atoms, 3×3×3 k-mesh): from 24 s (5 steps) to 2.9 min (11 steps) on 16 vCPUs (AMD EPYC), summing to 16 min.", "Together these used 8.5 vCPU-hours.", "Its runs, timed or not, include those on the perfect crystal, but not any shared ones behind its elements' energies and its competing phases."]}}